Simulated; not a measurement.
{"formula": "La8As3Se4S", "space_group": "R-3m", "property": "electric field gradients and quadrupole couplings", "method": {"name": "r²SCAN+rVV10", "program": "dft", "known_error": "In our tests on 74 crystals, 83 quadrupole couplings of various elements lay typically 10% from the measured ones, and within 25% four times in five, though small ones can be far off."}, "notes": ["The gradients are for atoms at rest. Vzz is the tensor's principal value of largest size. A coupling is the size of eQVzz/h, for the isotope's tabulated quadrupole moment Q (Stone, IAEA, INDC(NDS)-0833, 2021). A site's number counts its element's sites in the structure's order."], "caution": "Some of these results are doubtful; see the notes after them.", "values": {"sites": {"La1": {"Vzz_1e21_V_per_m2": 0.32, "asymmetry": 0.0, "isotope": "139La", "quadrupole_coupling_size_MHz": 1.57, "highest_NQR_line_MHz": 0.336}, "La2": {"Vzz_1e21_V_per_m2": 4.12, "asymmetry": 0.08, "isotope": "139La", "quadrupole_coupling_size_MHz": 20.5, "highest_NQR_line_MHz": 4.4}, "As": {"Vzz_1e21_V_per_m2": -0.89, "asymmetry": 0.83, "Vzz_axis": "at right angles to c", "isotope": "75As", "quadrupole_coupling_size_MHz": 6.68, "highest_NQR_line_MHz": 3.7}, "Se1": {"Vzz_1e21_V_per_m2": -1.04, "asymmetry": 0.0}, "Se2": {"Vzz_1e21_V_per_m2": -1.04, "asymmetry": 0.85}, "S": {"Vzz_1e21_V_per_m2": 0.53, "asymmetry": 0.0, "isotope": "33S", "quadrupole_coupling_size_MHz": 0.887, "highest_NQR_line_MHz": 0.443}}}, "structure": {"cell": {"a": 8.599, "c": 21.188}, "sites": [["La", "6c", 0, 0, 0.2473], ["La", "18h", 0.1658, 0.8342, 0.5799], ["As", "9d", 0.5, 0, 0.5], ["Se", "3a", 0, 0, 0], ["Se", "9e", 0.5, 0, 0], ["S", "3b", 0, 0, 0.5]], "relaxed_in": "r²SCAN+rVV10", "starting_structure": "a calculated one from the Alexandria database"}, "ground_state": {"method": "r²SCAN+rVV10", "program": "dft", "energy_above_hull_meV_per_atom": 3, "magnetic_order": "none"}, "notes_on_the_results": {"notes": ["By Löwdin's projections, As's p orbital along the axis of Vzz holds 1.31 electrons, and the two across it 1.31 each on average. These counts move charge from anions to cations, so they compare only between sites with like neighbours, and to about 0.03 electron. In our tests an imbalance of under 0.2 electron followed the gradient poorly.", "At La1, La2, Se1, Se2 and S, a coarser mesh of k-points may change the gradient by up to a quarter, or by 0.04 × 10²¹ V/m² where it is small.", "Where the asymmetry is near 1, Vzz's sign and axis say little."]}, "run_times": {"this_property": ["r²SCAN+rVV10 single point with electric field gradients, 2 runs (16 atoms): 21 s (6×6×6 k-mesh) and 25 s (432 k-points) on 16 vCPUs (AMD EPYC).", "r²SCAN+rVV10 single point (16 atoms, 8×8×8 k-mesh): 42 s on 16 vCPUs (AMD EPYC).", "Together these used 23 vCPU-minutes."]}}